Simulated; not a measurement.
{"formula": "Cs2LiAl3F12", "space_group": "R-3m", "property": "point defect", "of": {"defect": "Mn on Li's site"}, "method": {"name": "r²SCAN supercell at one k-point, searched from several starting structures in PBEsol, corrected for its size, and set against HSE06's band edges", "program": "VASP 6.6.1, with our DFT code for the band edges and the permittivity, and pydefect 0.10.1 for the correction", "known_error": "Twenty-nine levels of Ti to Cu, nearly all in tetrahedral semiconductors, were 0.2 eV from measured ones on average, but both in gaps of over 3.5 eV were 0.8 too high; formation energies were 0.5 eV off for Schottky and Frenkel pairs, nearly all in halides, and a like calculation of neutral oxygen vacancies was 0.8 eV off."}, "notes": ["Charges from +4 to −2 were calculated, in a supercell of 72 atoms whose images lie 9.9 Å apart. There, at one mean-value k-point, away from Γ, VASP relaxed 33 defect structures with PBEsol, and then, with r²SCAN, the best at each charge that the defect held. A relaxation stops, often at its first step in the second functional, once it is predicted to gain under 4 meV more in the first or 8 meV in the second, and that gain is counted. One that runs out of steps may have up to 50 meV left. The size correction (after Kumagai and Oba) uses a static permittivity of 5.5 to 8.2 by axis.", "Only the nearest neighbours are listed, so longer bonds may be left out.", "The remaining notes are on the crystal's structure and ground state.", "The gap of a halide in r²SCAN is typically 25 to 35% too narrow, by our tests."], "caution": "Some of these results are doubtful; see the notes after them.", "values": {"stable_charges": null, "transition_levels": null, "formation_energy_with_fermi_level_at_valence_band_top_eV": null, "formation_energy_with_fermi_level_in_mid_gap_eV": null}, "structure": {"cell": {"a": 6.974, "c": 17.488}, "sites": [["Cs", "6c", 0, 0, 0.373], ["Li", "3a", 0, 0, 0], ["Al", "9d", 0.5, 0, 0.5], ["F", "18h", 0.1255, 0.8745, 0.1821], ["F", "18h", 0.1385, 0.8615, 0.9317]], "relaxed_in": "r²SCAN", "starting_structure": "a measured one from the Crystallography Open Database"}, "ground_state": {"method": "r²SCAN", "program": "our DFT code", "energy_above_hull_meV_per_atom": 0, "magnetic_order": "none"}, "notes_on_the_results": {"notes": ["The band edges are HSE06's, by our DFT code, 9.6 eV apart. Aligned by the mean electrostatic potential, HSE06's valence-band top lies 1.13 eV below r²SCAN's, and its conduction-band bottom 0.17 eV above r²SCAN's, whose gap is 8.31 eV with the supercell's settings. Unless it is said below, a deep level stays put while those edges move, so its depth changes by that edge's shift.", "The defect's levels aren't settled, since at a charge of +4 a run didn't finish or didn't settle.", "The study goes on without counting those runs of the defect, so none of the numbers below is settled. That leaves no calculated state at a charge of +4, though one there may be stable. It may lie far lower, so any formation energy below may be far too high, and any charge beyond those that were calculated is a guess. As the Fermi level rises through the gap, the defect's charge goes from +3 to +2, then +1, then 0, then −2. (+3/+2) lies 1.42 eV above the valence-band top and 8.19 eV below the conduction-band bottom. (+2/+1) lies 2.96 eV above the valence-band top and 6.66 eV below the conduction-band bottom. (+1/0) lies 9.09 eV above the valence-band top and 0.53 eV below the conduction-band bottom. (0/−2) lies 9.52 eV above the valence-band top and 0.09 eV below the conduction-band bottom. It takes more than one electron at once (negative U), and there the charge −1 lies 0.56 eV higher.", "At a charge of +3, with three unpaired electrons and 94% of the atoms' spin on one Mn, it has 6 F at 1.83 Å, where Li had 6 F at 2.06 Å. At a charge of +2, with four unpaired electrons and 96% of the atoms' spin on one Mn, it has 6 F at 1.85 to 2.00 Å, where Li had 6 F at 2.06 Å. At a charge of +1, with five unpaired electrons and 96% of the atoms' spin on one Mn, it has 6 F at 2.09 Å, where Li had 6 F at 2.06 Å. At a charge of 0, with four unpaired electrons and 97% of the atoms' spin on one Mn, it has 6 F at 2.19 to 2.22 Å, where Li had 6 F at 2.06 Å. At a charge of −2, with four unpaired electrons and 97% of the atoms' spin on one Mn, it has 6 F at 2.12 to 2.31 Å, where Li had 6 F at 2.06 Å, and 3 F atoms have moved 0.7 Å off their sites.", "Formation energy, not settled: −1.75 eV with the Fermi level in mid-gap (−10.94 eV at the valence-band top and 2.34 eV at the conduction-band bottom), under the conditions of growth that favour the defect most, with chemical potentials, counted from the elements at 0 K, of 0.00 eV for Mn and −2.39 eV for Li, in equilibrium with elemental Mn, solid AlF₃ from the Materials Project, solid CsAlF₄ from the Materials Project and solid CsMnAlF₆ from Alexandria. Where the energy is below zero, the defect would form until it had moved the Fermi level.", "At a charge of +2 the defect can capture an electron from the conduction-band bottom, which frees 6.66 eV. Its luminescence isn't settled, since its levels aren't, so these numbers are only for information. The atoms then move, by 2.9 amu^½ Å in mass-weighted distance, and give 2.25 eV to phonons, so the emission peaks at 4.41 eV. Of that relaxation, 0.66 eV is the correction for the cell's size, mostly for the ions' polarisation beyond it. The motion and its forces are only those within the cell. By the forces that set off that motion, the phonons' mean energy is 72 meV, and so the Huang–Rhys factor is 31. That makes the band 0.95 eV wide at half its height in the cold, and 1.01 eV at 300 K. The two states' parabolas cross 2.2 eV up, which is the classical barrier to capture without light. Any error in HSE06's gap passes into these energies.", "Where Mn has a partly filled d or f shell, its levels are less sure, since r²SCAN misplaces such a shell. That near the conduction-band bottom, and at so high a charge, (0/−2) may not lie in the gap at all, given the error of the correction for the cell's size."]}, "run_times": {"this_property": ["Our DFT code, r²SCAN single point (18 atoms, 50 k-points): 7 s on 4 vCPUs (AMD EPYC).", "Our DFT code, HSE06 single point with band energies (18 atoms, 3×3×3 k-mesh, bands at 1 k-point): 25 s on 16 vCPUs (AMD EPYC).", "Our DFT code, r²SCAN single point with band energies (18 atoms, 108 k-points, bands at 4 k-points): 10 s on 4 vCPUs (AMD EPYC).", "Our DFT code, r²SCAN DFPT Γ-point phonons, permittivity and Born charges with their ground state (18 atoms, 50 k-points, further k-points of its own for the field's response): 27 s on 16 vCPUs (AMD EPYC).", "pydefect, finite-size charge corrections, 36 runs: 2 to 4 s each on 4 vCPUs, summing to 76 s.", "Its runs, timed or not, include those on the perfect crystal, and any on an element, but not those behind its hull of competing phases."]}}